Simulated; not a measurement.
{"film": "amorphous TeO₂", "guest": "Tl", "method": "Plane-wave PAW DFT in our DFT code, at Γ, in fixed periodic cells with one added atom of the guest. Many starts were proposed by a learned potential, and r²SCAN found every structure here, with a cutoff of 330 eV, coarse grids and a held total spin. Energies are single points at those structures, with a free spin and the program's search for lower electronic states, in r²SCAN, r²SCAN+rVV10 and PBEsol at 570 eV, and in HSE06 and DD-PBE0 at 510 eV. (The cutoffs are smooth, and the program's warnings quote their upper ends, 10% higher.) Another method may prefer another site, spin or path than r²SCAN's. DD-PBE0 is PBE0 with 1/ε∞ of exact exchange, here 0.22. A full shell with a wide gap was tested for a magnetic state only in r²SCAN. There is no spin–orbit coupling, and no thermal or zero-point term. A cell's highest filled and lowest empty Kohn–Sham levels are given where they lie at the guest, shifted for its images, which can put them outside the gap.", "cells": "The film is modelled by 6 periodic cells, with no surface, which were chosen from 8 for a low energy and a wide gap. First the learned potential PET-MAD-S 1.6 quenched them from the melt at a median rate of about 50 K/ps, with springs to keep hot anions from pairing. r²SCAN, in an earlier build of our DFT code, then aged each by keeping whichever of over 100 local disturbances lowered it, and r²SCAN+rVV10 relaxed it to zero stress. This record uses 2 of them.", "check_against_measurements": "We found no measured energy of solution or charge level to check these against. Ten ions' bonds in silica, two silicate glasses and As₂Se₃ were a mean of 3.7% from those in X-ray absorption, and mostly too long, which missed our mark of 3%. The measured ions have compensating charges nearby, which these lack, and six are in a glass of another composition.", "known_errors": "Cells scatter by a median 0.14 eV, and in 10 trials another seed's first search moved the stablest energy by a mean of 0.15 eV (each about 6% of a typical one), and at worst by 0.65 eV. In cells four times as large, 9 energies at charge +1 moved by a mean of 0.02 eV (about 1%), 16 at +2 by 0.10 eV (2%), and 10 at higher charges by 0.25 eV (5%), and at worst by 0.53 eV. About a tenth of charged sites have a potential that is centred away from the guest, and can be further off. VASP's r²SCAN, at the same structures, differed from 21 energies of solution by a mean of 0.04 eV (1.5%). A search twice as hard found a site over 0.1 eV lower for 16 of 81 charges, and ended that much higher for 3. Real films have rarer and deeper sites, and other defects, than a few small cells do, and their density may differ.", "film_alone": {"atoms_in_a_cell": {"O": 68, "Te": 34}, "density_g_per_cm3": 5.61, "r²SCAN_permittivity_at_Γ_as_a_median_of_three_cells": {"static": 24.56, "optical": 4.49}, "gap_at_Γ_eV": {"r²SCAN": 3.12, "r²SCAN+rVV10": 3.09, "PBEsol": 2.74, "HSE06": 3.91, "DD-PBE0": 4.42}}, "definitions": "An energy of solution is that of moving one atom from its own crystal (hcp Tl, relaxed in each semilocal method on a dense mesh), or from the vacuum, to the lowest site found in a cell. Any electrons go to or from the middle of that method's gap. A real contact sets another Fermi level, and each eV higher adds the charge × 1 eV, so a negative energy needn't mean that the metal dissolves. A charge is the whole cell's, and needn't be the guest's oxidation state. Its images are corrected by Kumagai and Oba's scheme. Charges from 0 to +3 were tried. A learned potential relaxed over 100 starts in a cell, in its voids and its bonds, and at each charge r²SCAN relaxed the lowest few and some others. In cell 1 r²SCAN also started from low sites found there for Ru, Ag and In. In cell 2 r²SCAN also started from low sites found there for La and In. The guest replaces no atom, so a slow reaction with the film could end lower. A charge has values only if r²SCAN leaves no loose electron, hole or spin in the film in at least half of the cells, though the film's own bonds may take up or give a pair of electrons. A level under 0 or over the gap lies in a band. Two of the film's atoms count as bonded up to 0.33 Å over their covalent radii's sum, unless both are Si, Ge, B or P and they share two or more N, O or C neighbours. A bond is listed as broken or made only if their distance also changes by over 0.5 Å, and a metal's contacts with metals, Si or Ge aren't listed.", "stablest_charge_at_mid-gap": {"r²SCAN": "+1", "r²SCAN+rVV10": "+1", "PBEsol": "+1", "HSE06": "+1", "DD-PBE0": "+1"}, "its_mean_energy_of_solution_eV": {"from_its_crystal": {"r²SCAN": -0.19, "r²SCAN+rVV10": -0.43, "PBEsol": -0.22}, "from_the_free_atom": {"r²SCAN": -2.27, "r²SCAN+rVV10": -2.78, "PBEsol": -2.6, "HSE06": -1.94, "DD-PBE0": -1.95}}, "references'_moments_μB": {"the_free_atom": 1.0}, "mean_charge_levels_over_the_valence_edge_eV": {"r²SCAN": {"+3/+1": 0.84}, "r²SCAN+rVV10": {"+3/+1": 0.84}, "PBEsol": {"+3/+1": 0.68}, "HSE06": {"+3/+1": 1.36}, "DD-PBE0": {"+3/+1": 1.59}}, "methods_agree_on": {"the_stablest_charge": true, "the_sign_from_its_crystal": true, "the_sign_from_the_free_atom": true}, "by_charge": {"+1": {"mean_from_its_crystal_eV": {"r²SCAN": -0.19, "r²SCAN+rVV10": -0.43, "PBEsol": -0.22}, "mean_from_the_free_atom_eV": {"r²SCAN": -2.27, "r²SCAN+rVV10": -2.78, "PBEsol": -2.6, "HSE06": -1.94, "DD-PBE0": -1.95}, "r²SCAN_lowest_sites": {"cell 1": {"from_its_crystal_eV": 0.1, "charge_correction_in_that_eV": 0.06, "film's_bonds_changed": {"broken": {"Te–O": 1}}, "neighbours_Å": "O 2.41, O 2.62, Te 3.10", "guest's_Bader_charge_e": 0.8, "cell's_moment_μB": 0}, "cell 2": {"from_its_crystal_eV": -0.48, "charge_correction_in_that_eV": 0.06, "film's_bonds_changed": {"broken": {"Te–O": 2}, "made": {"Te–O": 1}}, "neighbours_Å": "O 2.58, O 2.60", "guest's_Bader_charge_e": 0.79, "cell's_moment_μB": 0, "atoms_within_3.6_Å_of_the_guest_xyz": "O 2.08 1.53 0.06; O 0.54 -2.43 0.77; O 0.83 -1.18 -2.34; O -1.60 2.32 0.67; O 2.72 -1.16 0.07; O 1.57 -0.79 2.68; O -2.87 0.30 1.87; O -1.04 0.55 -3.32; Te 2.24 -2.21 1.61; Te 0.10 2.01 -2.93; O -1.51 -1.82 2.68"}}}, "+3": {"mean_from_its_crystal_eV": {"r²SCAN+rVV10": 0.99, "PBEsol": 1.15}, "mean_from_the_free_atom_eV": {"r²SCAN+rVV10": -1.36, "PBEsol": -1.23, "HSE06": -0.76, "DD-PBE0": -0.72}, "r²SCAN_lowest_sites": {"cell 1": {"charge_correction_in_that_eV": 0.45, "film's_bonds_changed": {"broken": {"Te–O": 2}, "made": {"Te–O": 3}}, "neighbours_Å": "O 2.42, O 2.62, Te 3.20", "guest's_Bader_charge_e": 0.81, "cell's_moment_μB": 0, "atoms_within_3.6_Å_of_the_guest_xyz": "O 1.78 -0.35 1.60; O 1.73 1.95 0.30; O -1.28 0.70 2.34; O 2.26 0.19 -1.73; O -2.60 -1.18 0.74; O 0.31 -2.65 1.42; O -2.64 -0.13 -1.70; Te -1.23 -1.54 -2.52; O 0.84 2.28 -2.24; O 2.02 -2.37 -1.25; Te -2.43 2.54 -0.53"}, "cell 2": {"from_its_crystal_eV": 1.02, "charge_correction_in_that_eV": 0.45, "film's_bonds_changed": {"broken": {"Te–O": 7}, "made": {"Te–O": 6}}, "neighbours_Å": "O 2.13, O 2.15, O 2.22, O 2.31, O 2.50", "guest's_Bader_charge_e": 1.72, "cell's_moment_μB": 0, "lowest_empty_level": {"over_the_film's_valence_edge_eV": 1.87, "share_on_the_guest": 0.32}, "atoms_within_3.6_Å_of_the_guest_xyz": "O 1.74 0.56 1.09; O -0.98 1.15 -1.53; O -0.85 -1.91 -0.76; O -1.97 0.30 1.17; O 1.67 -0.53 -1.79; O 1.18 -1.88 1.84; O -0.19 -0.04 3.00; Te 1.69 -0.09 2.88"}}}}, "charges_with_no_value": {"0": "In r²SCAN an electron lies in the film, away from the guest, in most or all of the cells.", "+2": "In r²SCAN a hole lies in the film, or in a new bond between its anions, in most or all of the cells."}, "run_times": ["the guest's starting places, by geometry alone, 2 runs: 6 to 11 s each on 4 vCPUs (AMD EPYC 9755).", "relaxations with a learned potential, and not DFT, 16 runs (103 atoms): 4 to 16 s each on one shared H100.", "relaxations at each charge, in r²SCAN at the searches' cutoff, in our DFT code, 2 runs (103 atoms): 54 to 63 s each on one H100.", "relaxations at each charge, in r²SCAN at the searches' cutoff, in our DFT code, 5 runs (103 atoms): 235 to 803 s each on 4 vCPUs (AMD EPYC 9755).", "single points in r²SCAN, then r²SCAN+rVV10, then PBEsol, with the search for lower states, in our DFT code, 6 runs (102 to 103 atoms): 82 to 215 s each on 8 vCPUs (AMD EPYC, AMD EPYC 9755).", "single points in HSE06, then DD-PBE0, with the search for lower states, in our DFT code, 2 runs (102 atoms): 13 to 18 s each on one H200.", "relaxations of the film with the guest taken out, in r²SCAN at the searches' cutoff, in our DFT code, 3 runs (102 atoms): 294 to 809 s each on 4 vCPUs (AMD EPYC 9755).", "single points in HSE06, then DD-PBE0, with the search for lower states, in our DFT code, 4 runs (103 atoms): 15 to 33 s each on one H100.", "single points in r²SCAN, with the search for lower states, in our DFT code, 2 runs (102 atoms): 156 to 171 s each on 8 vCPUs (AMD EPYC 9755).", "the free atom in r²SCAN, in our DFT code (1 atoms): 1,729 s on 8 vCPUs (Intel Xeon).", "the free atom in r²SCAN+rVV10, in our DFT code (1 atoms): 663 s on 8 vCPUs (AMD EPYC).", "the free atom in PBEsol, in our DFT code (1 atoms): 1,357 s on 8 vCPUs (Intel Xeon).", "the free atom in HSE06, in our DFT code (1 atoms): 475 s on 8 vCPUs (Intel Xeon).", "the free atom in DD-PBE0, in our DFT code (1 atoms): 342 s on 8 vCPUs (AMD EPYC 9755).", "the guest's own crystal, relaxed in r²SCAN, in our DFT code (2 atoms): 27 s on 8 vCPUs (AMD EPYC).", "the guest's own crystal, relaxed in r²SCAN+rVV10, in our DFT code (2 atoms): 35 s on 8 vCPUs (Intel Xeon).", "the guest's own crystal, relaxed in PBEsol, in our DFT code (2 atoms): 21 s on 8 vCPUs (Intel Xeon)."]}